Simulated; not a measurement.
{"formula": "CoMn2Br6", "space_group": "C2/m", "property": "magnetic ground state among collinear orders", "method": {"name": "r²SCAN+U+rVV10 (U = 2.3 eV on Co and 1.7 eV on Mn)", "program": "dft", "known_error": "On oxides and halides with a U in our tests, it told rightly whether a magnet has a net moment or is an antiferromagnet in 158 of 184, missed measured ordered moments by 0.3 μB on average, and gave an order to 10 of 11 that really have none. Its competing phases and elements may have used any of our builds. Put on one zero, their energies agreed within 0.13 meV per atom in nine of ten, but about one magnetic run in fifty ended in another state."}, "notes": ["The moments are spins alone, and a site's is that within a sphere whose radius is about 0.4 of its atom's shortest bond.", "A label such as Br1 counts that element's sites, in the structure's order.", "In our tests on five chlorides and bromides, the gap in r²SCAN with a U was up to 1.5 eV too narrow."], "caution": "Some of these results are doubtful; see the notes after them.", "structure": {"cell": {"a": 6.731, "b": 11.372, "c": 6.567, "beta": 110.21}, "sites": [["Co", "2a", 0, 0, 0], ["Mn", "4h", 0, 0.1679, 0.5], ["Br", "4i", 0.235, 0, 0.7685], ["Br", "8j", 0.2379, 0.1635, 0.2573]], "relaxed_in": "r²SCAN+U+rVV10 (U = 2.3 eV on Co and 1.7 eV on Mn)", "starting_structure": "a calculated one from the Alexandria database"}, "values": {"magnetic_order": "antiferromagnetic", "kind_of_order_is_decided_in_this_method": true, "net_moment_μB_per_formula_unit": 0.0, "site_moments_μB": {"Co": [2.64, -2.64], "Mn": [4.51, -4.51], "Br1": [0.07, -0.07]}, "list_of_orders": [{"order": "the ground state's order (spins opposed in none of the Co–Mn pairs at 3.80 Å, all of the Mn–Mn pairs at 3.87 Å, all of the Co–Mn pairs at 5.38 Å, all of the Mn–Mn pairs at 6.55 Å and none at 6.58 Å)", "energy_meV_per_magnetic_atom": -31}, {"order": "spins opposed in half of the Co–Mn pairs at 3.80 Å, half of the Mn–Mn pairs at 3.87 Å, all of the Co–Mn pairs at 5.38 Å, half of the Mn–Mn pairs at 6.55 Å and all at 6.58 Å", "energy_meV_per_magnetic_atom": -31}, {"order": "Co opposed to Mn (spins opposed in all of the Co–Mn pairs at 3.80 Å, none of the Mn–Mn pairs at 3.87 Å, all of the Co–Mn pairs at 5.38 Å, none of the Mn–Mn pairs at 6.55 Å and none at 6.58 Å)", "energy_meV_per_magnetic_atom": -30}, {"order": "parallel spins", "energy_meV_per_magnetic_atom": 0}]}, "ground_state": {"method": "r²SCAN+U+rVV10", "program": "dft", "energy_above_hull_meV_per_atom": 60}, "notes_on_the_results": {"notes": ["By their coarse meshes of k-points, the list's energies can be several meV off.", "The crystal's relaxation moved far from the starting structure.", "The crystal's relaxation began in space group C2/c with 18 atoms in the primitive cell, and ended within 0.03 Å of the higher symmetry of space group C2/m.", "Spins are parallel out to 3.82 Å, and opposed in all of the Mn–Mn pairs at 3.85 Å and in all of the Co–Mn pairs at 5.36 Å. The spins form alternating (100) layers, 3.2 Å apart. The pairs that Br bridges at over 140° are Co–Br–Mn at 5.36 Å (175°), all opposed.", "This is the lowest state found from 26 collinear starts. The list's distances and energies, per Co or Mn atom, are from rougher runs with fewer k-points, on the structure relaxed from parallel spins. With the two compared states relaxed and with the full k-points, this state lies 32 meV per Co or Mn atom below parallel spins. The list leaves out further states, from −23 up.", "The electrons with a U may settle in several states, and this is the lowest that a search found in this cell."]}}